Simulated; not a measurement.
{"formula": "Y8NiSe4S3", "space_group": "R-3m", "property": "optical response and colour of a metal", "method": {"name": "r²SCAN", "program": "dft", "known_error": "In our tests on 21 metals, its reflectance near 633 nm missed the measured one by 4 percentage points in the median, but by 19 to 28 in copper, TiN and AuAl₂, and in an earlier test by 38 in VN."}, "notes": ["The spectrum is that of independent particles, without local fields or spin–orbit coupling. The free electrons' damping isn't calculated, but taken as 0.1 eV. The transitions between bands are smeared by 0.1 eV, and their lifetimes, which would smooth peaks and dips, are left out.", "A reflectance is a flat surface's at normal incidence, and the colour is that of its mirror reflection in daylight. They and ε are means over polarisations. The film is free-standing and has that mean ε, and the sunlight is AM1.5G. The sphere is far smaller than the wavelength, and a value for a range is a mean over photon energy.", "The lowest plasmon is taken as the first energy at which ε₁ rises through zero with an ε₂ under 2, or under 5 if that zero is sharp. The strongest peak of energy loss can lie far higher. Over 8 eV ε₁ often grazes zero, so the plasmon can be many eV wide, and another zero could have counted. Its energy hasn't been tested against measurement."], "structure": {"cell": {"a": 7.992, "c": 19.869}, "sites": [["Y", "6c", 0, 0, 0.2559], ["Y", "18h", 0.1592, 0.8408, 0.0754], ["Ni", "3a", 0, 0, 0], ["Se", "3b", 0, 0, 0.5], ["Se", "9d", 0.5, 0, 0.5], ["S", "9e", 0.5, 0, 0]], "relaxed_in": "r²SCAN", "starting_structure": "a calculated one from the Alexandria database"}, "values": {"unscreened_plasma_energy_of_free_electrons_eV": 2.51, "least_unscreened_plasma_energy_over_polarisations_eV": 2.46, "polarisation_of_plasmon_and_onset": "none, as they are those of the mean ε", "lowest_plasmon_eV": 16.87, "interband_onset_eV": null, "reflectance_percent": {"450 nm": 20, "550 nm": 26, "633 nm": 41, "650 nm": 43}, "permittivity_at_633_nm": {"ε1": -1.7, "ε2": 5.9}, "interband_ε2": {"0.5 eV": 41, "0.75 eV": 41, "1 eV": 26, "1.25 eV": 14, "1.5 eV": 8.1, "2 eV": 5.4, "3 eV": 4.3, "5 eV": 6.9}, "plasmonic_quality_−ε1/ε2_at_633_nm": 0.28, "colour_CIELAB": {"L*": 60, "a*": 11, "b*": 13, "C*": 17}, "sunlight_absorbed_by_an_opaque_piece_percent": 54, "daylight_through_a_10_nm_film_percent": 63, "width_of_hyperbolic_range_eV": 0.0, "absorption_of_a_small_sphere_in_water_um2_per_um3": {"400 to 700 nm": 26, "700 to 1350 nm": 13}, "mean_interband_ε2_from_800_to_2500_nm": 25}, "ground_state": {"method": "r²SCAN", "program": "dft", "energy_above_hull_meV_per_atom": 4, "magnetic_order": "none"}, "notes_on_the_results": {"notes": ["The free electrons' plasma energy is 2.51 eV (2.5 across c and 2.6 along c). The mean ε₁ first rises through zero at 2.15 eV, but with an ε₂ of 4.5 that is too damped to count as a plasmon. With such a loss a zero counts only if its width is under a fifth of its energy, and this one's width is 0.89 eV. The lowest zero that is sharp, or has little loss, is the plasmon at 16.87 eV.", "Up to 8 eV, the mean ε₂ of the transitions between bands has a local peak of 7.4 at 5.4 eV. It is already over 1 at 0.3 eV, the lowest energy that is looked at, so no onset is given. A clear window, in which it stays under 1 just above the plasmon, is looked for only where the plasmon lies under 5 eV.", "At 633 nm, depending on the polarisation, it reflects 44% across c and 34% along c, a contrast of 10 points.", "Between 0.5 and 5 eV, a small sphere of it in water absorbs with its most prominent peak at 2.07 eV, where its cross-section for each volume is 35 μm² per μm³ and ε is −1.4 + 4.8i for the polarisation that absorbs most. The sphere's plasmon needs ε₁ near −3.5 and a small ε₂.", "From 7.32 eV to 7.91 eV, ε₁ is negative for one polarisation and positive for another, and that is the widest of several such stretches. But to count as hyperbolic it has to be larger in size than ε₂ in both, and no such range is 0.05 eV wide. Within that stretch it comes nearest at 7.74 eV, where ε is 0.36 + 5.9i across c and −0.35 + 6.0i along c."]}, "run_times": {"this_property": ["r²SCAN single point with independent-particle optics (16 atoms, 6×6×6 k-mesh, 244 bands, k·p interpolation between the k-points): 4.8 min on 4 vCPUs (AMD EPYC)."]}}